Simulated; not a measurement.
{"material": "amorphous SiO₂/largely crystalline HfO₂ with an oxide layer of Bi, at 10.9×10¹⁴ cations/cm²", "family": "thinner and thicker dipole layers between amorphous silica and largely crystalline hafnia", "design": {"dopant": "Bi", "codopant": null, "share": 50, "cations": 12}, "added_cations_1e14_per_cm2": {"Bi": 10.88}, "method": "Learned potentials made this structure. NEP89 quenched the two films, and PET-MAD relaxed them, and then, with every mass set to 25 u, melted the middle of the stack at 5000 K, held it at 3200 K for 4.5 ps, cooled it to 1400 K in 9 ps and then to 100 K, and relaxed it. r²SCAN at 500 eV (PAW, Γ point, dipole correction) then relaxed it for up to 12 steps, towards 0.12 eV/Å. Atoms tagged 0 stayed where the potentials put them, and those tagged 2 moved as one body. The undoped stacks' and crystalline oxides' values were calculated beforehand in the DFT code, with the same PAW files. A threshold shift is the vacuum step of a blank, which is the same stack with a layer of HfO₂, less this stack's. The blank's layer has as many cations as this one. What HSE06 adds to the blank is taken from a blank with eight. No cell was tested for whether bonds still join the silica to the hafnia.", "check_against_measurements": "At this dose the method failed its check. With La, Al and Y, mean shifts from the blank were 0.37 V off, where predicting no shift gives 0.29, though the three came out in the measured order. From the stack with no layer, which wasn't the check's zero, they were 0.20 V off. The measured values were interpolated or scaled from other doses, and the other elements and quantities are unchecked at this one. No measured shift was compared for Bi.", "limits": "There is no silicon channel, gate metal or fixed charge, and the layer was put at the interface by hand. The potentials have no explicit long-range electrostatics. PET-MAD's energies favour large dipoles more than r²SCAN's do, so it probably exaggerates differences between layers. The slab's free faces can set its gap. The melt's height is fixed by an assumed volume for each oxide, which the added thickness mostly repeats.", "note": "This is one small glass. Its step scatters from glass to glass by 0.6 to 1.2 V, depending on the layer, so only the mean of many is a prediction. A state's shares are as the DFT code divides it among the atoms, and another division would give other shares.", "zero_of_the_shifts": "The blank only adds HfO₂ to HfO₂, which should shift nothing, yet its vacuum step lies 0.41 ± 0.05 V from that of the stack with no layer, for an unknown cause. So the zero of these shifts is unsure by about that much, and those from the blank were mostly more negative than the measured ones.", "threshold_shift_of_all_cells_V": {"mean": -0.987, "standard_error": 0.062, "cells": 127, "mean_from_the_stack_with_no_layer": -0.577}, "r2SCAN": {"vacuum_step_hafnia_less_silica_eV": -1.122, "slab_gap_eV": 2.945, "highest_filled_state_shares": {"O": 0.9, "Si": 0.04, "Hf": 0.0, "Bi": 0.06}, "lowest_empty_state_shares": {"O": 0.43, "Si": 0.01, "Hf": 0.05, "Bi": 0.52}, "threshold_shift_V": -0.224, "largest_force_left_eV_per_angstrom": 0.183, "dopants": {"Bi": {"effective_coordination_number": 3.83, "oxygen_bond_angstrom": 2.203, "share_of_its_oxygens_on_Si": 0.41, "share_of_its_oxygens_on_Hf": 0.54}}, "Si_O_Si_bridges": 39, "oxygens_on_one_Si": 18, "O_O_bonds": 0}, "HSE06_on_that_structure": {"vacuum_step_hafnia_less_silica_eV": -1.179, "slab_gap_eV": 3.851}, "structure_from_the_learned_potentials": {"cell_angstrom": [10.5, 10.5, 31.0], "elements": "O Si Si Si O O O Si O O O O O O O Si O O Si Si O O Si O O Si O O Si O Si O Si O Si O O O Si O O O O O Si Si O O O Si O O O O Si O O Si O O O O O Si O Si O Si Si Si O O O O Hf O O O Hf Hf O Hf O Hf Hf O O Hf O O O O Hf O O O O Hf Hf O O O Hf O O Hf O O O O Hf O Hf Hf O O Hf Hf Hf O O O O O O O O O Hf O O Hf Hf Hf Hf O O O O Hf O O O O Bi Bi O Bi O Bi O O O Bi O O Bi O O Bi Bi O O O Bi Bi O Bi O O O O O Bi", "tags": "000101011001010100111011011100010111100000010000100101010111101011000101121212111112222212121112122222221121222112121211212212111121221211222111111111111111111111111111111111", "positions_angstrom": [[7.743, 0.365, 5.481], [9.655, 6.299, 8.1], [7.18, 1.645, 6.356], [10.384, 6.816, 10.922], [1.966, 5.513, 5.683], [3.066, 3.856, 9.713], [10.245, 7.582, 7.315], [1.847, 9.23, 10.21], [1.142, 7.816, 10.549], [6.762, 8.245, 5.287], [7.498, 1.3, 7.934], [4.193, 1.262, 15.667], [8.402, 5.485, 7.449], [8.544, 9.158, 20.134], [0.429, 5.288, 8.021], [3.49, 1.938, 14.326], [3.124, 0.401, 6.707], [3.268, 7.054, 7.445], [3.898, 9.911, 12.554], [0.146, 3.799, 11.627], [3.977, 6.158, 14.534], [9.973, 4.476, 5.73], [4.855, 6.377, 11.176], [3.187, 0.739, 13.23], [5.882, 6.712, 7.274], [5.608, 4.186, 17.285], [0.778, 10.4, 10.645], [7.177, 9.946, 10.006], [1.796, 0.036, 7.577], [5.55, 1.588, 6.157], [4.544, 6.226, 8.032], [4.67, 6.547, 9.595], [3.195, 3.532, 8.124], [9.375, 6.739, 9.627], [3.163, 7.108, 13.501], [8.185, 1.156, 12.423], [0.455, 5.297, 11.127], [1.057, 1.199, 8.472], [6.973, 10.341, 8.483], [4.412, 6.795, 5.147], [4.245, 4.676, 7.65], [9.366, 8.758, 5.295], [4.045, 2.17, 8.233], [5.991, 7.361, 11.769], [7.913, 9.271, 5.876], [8.308, 4.665, 6.052], [7.144, 5.593, 5.248], [2.264, 9.379, 8.623], [9.03, 3.502, 11.607], [2.872, 6.86, 5.868], [5.365, 10.351, 8.125], [5.271, 4.836, 11.564], [7.734, 9.245, 7.524], [9.235, 1.458, 9.986], [6.051, 6.814, 5.662], [0.873, 2.598, 10.796], [7.751, 3.126, 6.026], [8.21, 2.144, 11.081], [3.448, 6.65, 11.969], [0.647, 3.748, 13.163], [9.748, 8.291, 15.035], [1.903, 3.441, 7.112], [1.585, 7.213, 13.87], [0.908, 4.65, 6.589], [5.965, 3.634, 15.805], [0.653, 3.213, 14.71], [0.64, 10.018, 6.606], [0.274, 8.526, 6.115], [4.538, 0.976, 7.275], [0.35, 1.31, 9.941], [1.712, 7.989, 5.477], [4.383, 3.057, 13.551], [8.776, 4.118, 21.935], [2.202, 5.817, 24.032], [9.877, 2.33, 21.68], [10.175, 2.321, 23.825], [8.565, 2.501, 20.069], [2.202, 9.317, 24.034], [4.718, 2.26, 21.697], [4.651, 5.868, 21.737], [2.119, 2.529, 14.954], [9.885, 5.818, 21.669], [9.69, 6.467, 17.327], [3.668, 9.316, 25.432], [6.332, 0.573, 24.33], [7.448, 2.324, 24.033], [4.92, 5.822, 23.848], [6.332, 7.571, 24.33], [8.448, 5.828, 20.026], [4.963, 0.57, 25.805], [5.418, 5.804, 17.143], [7.778, 4.073, 25.849], [9.848, 9.327, 21.719], [5.883, 5.988, 20.112], [0.816, 4.134, 22.074], [7.445, 9.322, 24.035], [10.039, 2.006, 14.842], [3.668, 2.315, 25.432], [8.925, 2.321, 25.413], [10.217, 7.571, 25.779], [7.777, 0.574, 25.848], [10.173, 5.82, 23.825], [3.667, 5.816, 25.43], [4.92, 9.321, 23.849], [0.8, 7.549, 22.144], [2.027, 0.483, 20.552], [2.52, 7.565, 25.848], [5.788, 8.92, 20.153], [2.52, 4.066, 25.848], [4.963, 7.567, 25.805], [1.088, 0.566, 24.313], [6.084, 4.163, 22.152], [2.012, 7.654, 20.509], [1.088, 4.066, 24.31], [2.122, 0.459, 18.258], [2.52, 0.566, 25.853], [7.312, 4.067, 20.427], [8.925, 5.82, 25.412], [7.759, 6.059, 17.398], [4.301, 3.423, 17.827], [10.218, 4.068, 25.781], [6.024, 0.528, 22.065], [10.215, 0.571, 25.78], [4.963, 4.07, 25.806], [6.072, 7.522, 22.224], [4.921, 2.323, 23.849], [3.594, 4.036, 21.762], [3.465, 1.925, 19.916], [4.62, 9.293, 21.763], [3.232, 9.28, 20.203], [2.203, 2.315, 24.034], [7.368, 7.57, 20.532], [1.087, 7.567, 24.31], [8.924, 9.32, 25.413], [3.838, 1.481, 17.963], [7.447, 5.821, 24.033], [8.788, 7.514, 22.02], [0.777, 0.507, 22.21], [7.778, 7.571, 25.847], [6.332, 4.072, 24.331], [10.173, 9.321, 23.825], [3.487, 7.552, 22.035], [8.779, 0.596, 21.824], [3.671, 8.689, 13.619], [7.312, 0.594, 20.166], [4.588, 2.918, 10.986], [0.669, 5.978, 20.011], [5.615, 10.125, 15.828], [6.744, 2.526, 10.588], [0.777, 9.241, 13.997], [9.575, 7.348, 12.215], [5.365, 0.274, 17.815], [3.16, 9.526, 11.155], [8.016, 2.192, 14.29], [7.036, 4.221, 18.162], [7.378, 0.535, 15.347], [7.208, 9.126, 11.888], [7.644, 6.123, 15.406], [5.949, 2.532, 20.168], [2.072, 3.99, 20.296], [5.645, 4.931, 14.12], [1.757, 7.78, 18.192], [5.463, 10.244, 12.458], [3.358, 6.165, 19.935], [4.832, 7.401, 18.584], [1.04, 5.799, 17.724], [7.047, 7.629, 18.288], [0.668, 9.533, 17.553], [0.365, 4.471, 15.67], [0.714, 9.356, 20.202], [0.797, 2.145, 20.25], [1.724, 9.637, 15.775], [3.492, 0.574, 22.008], [9.602, 6.331, 14.349]]}, "structure_after_r2SCAN": {"cell_angstrom": [10.5, 10.5, 31.0], "elements": "O Si Si Si O O O Si O O O O O O O Si O O Si Si O O Si O O Si O O Si O Si O Si O Si O O O Si O O O O O Si Si O O O Si O O O O Si O O Si O O O O O Si O Si O Si Si Si O O O O Hf O O O Hf Hf O Hf O Hf Hf O O Hf O O O O Hf O O O O Hf Hf O O O Hf O O Hf O O O O Hf O Hf Hf O O Hf Hf Hf O O O O O O O O O Hf O O Hf Hf Hf Hf O O O O Hf O O O O Bi Bi O Bi O Bi O O O Bi O O Bi O O Bi Bi O O O Bi Bi O Bi O O O O O Bi", "tags": "000101011001010100111011011100010111100000010000100101010111101011000101121212111112222212121112122222221121222112121211212212111121221211222111111111111111111111111111111111", "positions_angstrom": [[7.743, 0.365, 5.481], [9.655, 6.299, 8.1], [7.18, 1.645, 6.356], [10.376, 6.757, 10.895], [1.966, 5.513, 5.683], [3.036, 3.867, 9.702], [10.245, 7.582, 7.315], [1.854, 9.16, 10.179], [1.119, 7.755, 10.499], [6.762, 8.245, 5.287], [7.498, 1.3, 7.934], [4.356, 0.955, 15.214], [8.402, 5.485, 7.449], [8.554, 8.718, 19.595], [0.429, 5.288, 8.021], [3.54, 1.795, 14.048], [3.124, 0.401, 6.707], [3.268, 7.054, 7.445], [3.887, 9.824, 12.442], [0.206, 3.713, 11.684], [3.741, 6.201, 14.621], [9.973, 4.476, 5.73], [4.883, 6.355, 11.162], [3.085, 0.677, 12.928], [5.882, 6.712, 7.274], [5.762, 3.698, 16.804], [0.832, 10.359, 10.647], [7.184, 9.944, 10.001], [1.796, 0.036, 7.577], [5.55, 1.588, 6.157], [4.544, 6.226, 8.032], [4.669, 6.574, 9.588], [3.195, 3.532, 8.124], [9.355, 6.69, 9.624], [3.071, 7.11, 13.464], [8.11, 1.049, 12.369], [0.414, 5.248, 11.214], [1.057, 1.199, 8.472], [6.973, 10.341, 8.483], [4.412, 6.795, 5.147], [4.245, 4.676, 7.65], [9.366, 8.758, 5.295], [4.045, 2.17, 8.233], [5.983, 7.371, 11.774], [7.913, 9.271, 5.876], [8.308, 4.665, 6.052], [7.144, 5.593, 5.248], [2.264, 9.379, 8.623], [9.1, 3.374, 11.721], [2.872, 6.86, 5.868], [5.365, 10.351, 8.125], [5.368, 4.833, 11.493], [7.734, 9.245, 7.524], [9.274, 1.41, 9.996], [6.051, 6.814, 5.662], [0.922, 2.553, 10.798], [7.751, 3.126, 6.026], [8.234, 2.092, 11.077], [3.484, 6.558, 11.99], [0.796, 3.612, 13.191], [9.615, 8.347, 14.772], [1.903, 3.441, 7.112], [1.47, 7.29, 13.628], [0.908, 4.65, 6.589], [6.134, 3.224, 15.295], [0.744, 2.814, 14.632], [0.64, 10.018, 6.606], [0.274, 8.526, 6.115], [4.538, 0.976, 7.275], [0.386, 1.274, 9.951], [1.712, 7.989, 5.477], [4.289, 3.005, 13.298], [8.821, 3.742, 21.361], [2.239, 5.381, 23.455], [9.911, 1.918, 21.125], [10.212, 1.886, 23.248], [8.629, 2.082, 19.515], [2.24, 8.882, 23.458], [4.767, 1.846, 21.131], [4.723, 5.45, 21.152], [2.275, 2.308, 14.94], [9.98, 5.401, 21.078], [9.861, 6.265, 16.741], [3.706, 8.88, 24.855], [6.37, 0.137, 23.753], [7.485, 1.888, 23.456], [4.958, 5.386, 23.271], [6.37, 7.135, 23.753], [8.579, 5.407, 19.325], [5.001, 0.134, 25.228], [5.528, 5.312, 16.565], [7.816, 3.637, 25.272], [9.865, 8.895, 21.164], [6.023, 5.435, 19.6], [0.872, 3.721, 21.478], [7.483, 8.887, 23.458], [10.292, 1.485, 14.476], [3.706, 1.88, 24.855], [8.962, 1.885, 24.836], [10.255, 7.136, 25.202], [7.814, 0.138, 25.271], [10.211, 5.385, 23.248], [3.705, 5.38, 24.853], [4.957, 8.886, 23.272], [0.845, 7.114, 21.564], [2.079, 0.075, 20.031], [2.558, 7.13, 25.271], [5.765, 8.369, 19.544], [2.558, 3.63, 25.271], [5.001, 7.132, 25.228], [1.126, 0.131, 23.736], [6.11, 3.698, 21.613], [2.074, 7.269, 19.929], [1.126, 3.63, 23.733], [2.057, 0.115, 17.83], [2.557, 0.13, 25.276], [7.35, 3.665, 19.895], [8.962, 5.384, 24.835], [7.97, 5.63, 17.045], [4.459, 2.947, 17.339], [10.256, 3.632, 25.204], [6.07, 0.069, 21.444], [10.253, 0.135, 25.204], [5.001, 3.634, 25.229], [6.115, 7.101, 21.648], [4.958, 1.887, 23.272], [3.634, 3.644, 21.127], [3.511, 1.525, 19.38], [4.664, 8.868, 21.196], [3.286, 8.9, 19.648], [2.24, 1.879, 23.457], [7.408, 7.11, 19.955], [1.125, 7.132, 23.733], [8.962, 8.885, 24.836], [3.778, 1.045, 17.373], [7.485, 5.386, 23.456], [8.826, 7.038, 21.441], [0.794, 0.086, 21.648], [7.816, 7.135, 25.27], [6.37, 3.636, 23.754], [10.211, 8.885, 23.248], [3.521, 7.116, 21.454], [8.808, 0.179, 21.242], [3.671, 8.658, 13.556], [7.382, 0.215, 19.555], [4.64, 2.927, 10.948], [0.793, 5.585, 19.414], [5.783, 9.817, 15.342], [6.815, 2.546, 10.547], [0.6, 9.378, 13.692], [9.511, 7.332, 12.135], [5.204, -0.276, 17.343], [3.217, 9.345, 11.052], [8.21, 2.046, 14.273], [7.175, 3.75, 17.663], [7.52, 0.387, 15.284], [7.235, 9.107, 11.869], [7.72, 5.835, 15.044], [6.035, 2.103, 19.63], [2.124, 3.516, 19.661], [5.575, 5.048, 14.16], [1.83, 7.498, 17.652], [5.455, 10.197, 12.461], [3.526, 5.89, 19.246], [4.833, 7.129, 17.938], [1.21, 5.466, 17.162], [7.099, 7.182, 17.758], [0.581, 9.186, 17.142], [0.199, 3.832, 15.736], [0.749, 8.942, 19.672], [0.856, 1.751, 19.728], [1.657, 9.6, 15.41], [3.539, 0.161, 21.481], [9.712, 6.353, 14.155]]}, "run_times": ["melt and quench of 2 cells with the learned potential PET-MAD, 64 runs (174 atoms): 2,103 to 5,799 s each on 4 vCPUs (AMD EPYC, Intel Xeon).", "r²SCAN relaxation, 127 runs (174 atoms): 125 to 728 s each on 16 vCPUs (AMD EPYC, Intel Xeon).", "HSE06 single point, 4 runs (174 atoms): 515 to 901 s each on 16 vCPUs (AMD EPYC)."]}